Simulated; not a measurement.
{"formula": "Y2Rh3Zn", "space_group": "P6_3/mmc", "property": "Bader charges", "method": {"name": "r²SCAN, with Bader's analysis of the density", "program": "our DFT code", "known_error": "In our tests on over 100 crystals, our DFT code's and VASP's mean charges of an element differed by 0.01 e in the median, and by about 0.3 e at most, in perchlorates, where our DFT code's match a calculation with all the electrons."}, "notes": ["A Bader charge is not an oxidation state: in a salt it's usually smaller, and in an alloy it also counts how the atoms share the space.", "Our own script averages the atoms' charges, and gives any maximum of the density on a bond between two like atoms of a non-metal or metalloid to those atoms.", "Electrons between the atoms, as in an electride, count as an atom's unless the density has a maximum there."], "values": {"mean_charges_e": {"Y": 1.59, "Rh": -1.07, "Zn": 0.04}, "mean_basin_volumes_Å3": {"Y": 15.0, "Rh": 20.8, "Zn": 13.7}}, "structure": {"cell": {"a": 5.499, "c": 8.091}, "sites": [["Y", "4f", "1/3", "2/3", 0.0584], ["Rh", "6h", 0.833, 0.666, 0.25], ["Zn", "2a", 0, 0, 0]], "relaxed_in": "r²SCAN", "starting_structure": "a calculated one from the Alexandria database"}, "ground_state": {"method": "r²SCAN", "program": "our DFT code", "energy_above_hull_meV_per_atom": 21, "magnetic_order": "none"}, "notes_on_the_results": {"notes": ["The remaining notes are on the crystal's structure and ground state.", "The crystal lies 21 meV per atom above another structure of this formula, one built by analogy with a form of Y₂Rh₃Pt, in space group R-3m."]}, "run_times": {"this_property": ["Our DFT code, r²SCAN single point with Bader charges (12 atoms, 486 k-points): 45 s on 4 vCPUs (Intel Xeon)."]}}